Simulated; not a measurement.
{"formula": "FrGdPo2", "space_group": "R-3m", "property": "Mössbauer parameters", "of": {"nucleus": "155Gd"}, "method": {"name": "r²SCAN+rVV10", "program": "dft", "known_error": "In our tests its isomer shifts missed 17 measured ones by 0.02 mm/s on average, of a range of 0.7."}, "notes": ["The parameters are for atoms at rest. Velocities are for the γ ray of 86.5 keV. The coupling is eQVzz, for the ground level's tabulated quadrupole moment Q of +1270 mb (Stone, IAEA, INDC(NDS)-0833, 2021).", "The isomer shift is against a source in SmPd₃, from the density at the nucleus by a straight line that is fitted to the measured shifts of 17 sites. Thirteen of those sites are in closely related silicides, and none is in an oxide. In our tests on three metals, Vzz was 0.4 to 1.6 times the measured one.", "Spin–orbit coupling is left out, which can move the gradients at and beside Gd and Po. In our tests it moved some heavy elements' by next to nothing, and Bi's in Bi₂Se₃ by over half.", "The gradients are those of the magnetic state, whose order, uneven filling of the orbitals or slight distortion can give a site a gradient or an asymmetry that the structure's symmetry forbids.", "The remaining notes are on the crystal's structure and ground state.", "Nearly all the compounds of Fr and Po from which the hull is built are copies of like elements' compounds, so a missing competing phase is likelier than usual.", "Without spin–orbit coupling, the gap in r²SCAN+rVV10 of a compound of Pb, Bi or Po can be far wider than the real one, as it is in PbTe and Bi₂Te₃.", "With spin–orbit coupling a gap in r²SCAN+rVV10 is usually too narrow, so it needn't be nearer the real one than the gap without.", "r²SCAN+rVV10 can choose the wrong magnetic order, or give one to a crystal that really has none."], "structure": {"cell": {"a": 4.643, "c": 27.634}, "sites": [["Fr", "3a", 0, 0, 0], ["Gd", "3b", 0, 0, 0.5], ["Po", "6c", 0, 0, 0.2305]], "relaxed_in": "r²SCAN+rVV10", "starting_structure": "a guess, made by putting other elements into another crystal's structure, with its cell estimated from like compounds, by learned potentials and a fit to DFT's volumes"}, "values": {"sites": {"Gd": {"isomer_shift_mm_per_s": 0.54, "quadrupole_coupling_mm_per_s": 0.31, "Vzz_1e21_V_per_m2": 0.7, "asymmetry": 0.11, "Vzz_axis": "along c"}}}, "ground_state": {"method": "r²SCAN+rVV10", "program": "dft", "energy_above_hull_meV_per_atom": 0, "magnetic_order": "antiferromagnetic"}, "notes_on_the_results": {"notes": ["No hyperfine field is given, since in our tests at Eu and Gd its contact part was 3 to 8 times the whole measured field."]}, "run_times": {"this_property": ["r²SCAN+rVV10 single point with electric field gradients (8 atoms, 128 k-points, spin-polarised): 31 s on 16 vCPUs (Intel Xeon)."]}}